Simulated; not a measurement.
{"formula": "GeSe2", "space_group": "I-42d", "property": "a dopant's or impurity's charge states, levels and formation energy", "of": {"defect": "As on Se's site"}, "series": ["Guests on Se's site in GeSe2 (I-42d)", "As on Se's site in different crystals"], "results": {"r²SCAN+rVV10": {"method": {"name": "r²SCAN+rVV10 supercell at one k-point, searched from several starting structures in PBEsol, corrected for its size, and set against HSE06's band edges, with the energies of the states that are stable or nearly so from a larger supercell of 96 atoms", "program": "VASP 6.6.1 for the supercells and the alignment of the band edges, and our DFT code for the host's permittivities, gap in HSE06 and competing phases, with our own scripts for the search, the relaxations and the size correction", "known_error": "As it's run here, 23 levels of single acceptors were 0.20 eV from measured ones on average, or 48% of their mean depth, and mostly too deep. It gave no value for 1 more, which may be the harder ones. The tests of the method as it's run here weren't blind: the calculation, and our rules for which values count, were refined after results on those cases had been seen, though nothing was fitted to them. With earlier builds and no larger supercell, a blind test missed our pass mark on 15 acceptors, whose depths were 0.20 eV from measured ones on average (75% of the mean depth), and mostly too large. Formation energies were checked only for 8 interstitial 3d metals in Si, and were 0.43 eV (16%) from measured ones on average, and mostly too low.", "formation_energies": "They are VASP's, all shifted by under 0.01 eV, which is our DFT code's difference from it on single points at a charge of 0, each with its own elements. That is because VASP's PAW files here are lighter."}, "values": {"host_band_gap_in_HSE06_eV": 2.38, "stable_charges": [1, 0, -1], "transition_levels": [{"charges": "+1/0", "above_valence_band_eV": 0.37, "below_conduction_band_eV": 2.01}, {"charges": "0/-1", "above_valence_band_eV": 1.27, "below_conduction_band_eV": 1.1}], "formation_energy_with_fermi_level_at_valence_band_top_eV": {"+1": 0.61, "0": 0.98, "-1": 2.25}, "formation_energy_with_fermi_level_in_mid_gap_eV": 0.98, "growth_for_these_energies": {"favours_the_defect": "most", "chemical_potentials_from_elements_at_0_K_eV": {"As": 0.0, "Se": -0.29}, "in_equilibrium_with": ["solid GeAsSe from the Materials Project"]}, "unpaired_electrons": {"+1": 0, "0": 1, "-1": 0}, "capture_of_a_carrier": {"charge_before": -1, "captures": "hole", "zero_phonon_line_eV": 1.27, "relaxation_energy_eV": 0.24, "mean_phonon_energy_meV": 29, "huang_rhys_factor": 8.1, "classical_barrier_to_nonradiative_capture_eV": 1.12, "emission_peak_if_radiative_eV": 1.03, "emission_width_at_300_K_eV": 0.27}}, "bader_charges": {"method": "Bader's partition of r²SCAN+rVV10's density in our DFT code, on VASP's structures and spins, in units of e. They are usually much smaller than formal charges.", "by_the_cell's_charge": {"+1": {"guest": 0.14, "atom_that_it_replaces": -0.5, "nearest_neighbours": [{"element": "Ge", "count": 2, "mean_charge": 0.82, "in_the_perfect_crystal": 1.01}, {"element": "Se", "count": 1, "mean_charge": -0.35, "in_the_perfect_crystal": -0.5}]}, "0": {"guest": -0.06, "atom_that_it_replaces": -0.5, "nearest_neighbours": [{"element": "Ge", "count": 2, "mean_charge": 0.83, "in_the_perfect_crystal": 1.01}]}, "−1": {"guest": -0.3, "atom_that_it_replaces": -0.5, "nearest_neighbours": [{"element": "Ge", "count": 2, "mean_charge": 0.81, "in_the_perfect_crystal": 1.01}]}}}, "second_code": {"method": "Our DFT code repeated the stable states in r²SCAN+rVV10 as single points on VASP's structures and spins, with its own PAW files and its own energies of the elements. It then searched each for a lower electronic state, with the spin free and the atoms held. The structures, the band edges, any change in a larger supercell and any hydrogen-like estimate are taken from the first calculation, so those aren't checked.", "levels_above_valence_band": {"(+1/0)": {"VASP_eV": 0.37, "dft_eV": 0.36, "difference_as_percent_of_the_gap": -0.3}, "(0/−1)": {"VASP_eV": 1.27, "dft_eV": 1.27, "difference_as_percent_of_the_gap": -0.2}}, "formation_energy_from_the_elements_in_mid_gap": {"VASP_eV": 1.27, "dft_eV": 1.27, "difference_as_percent": 0.2}, "search_by_charge": {"+1": "It found no state more than 0.05 eV lower.", "0": "It found no state more than 0.05 eV lower.", "−1": "It found no state more than 0.05 eV lower."}}, "g0w0": {"method": "Our DFT code ran G₀W₀ from r²SCAN, without spin–orbit coupling, on the host's own cell, with a k-mesh of 4×4×4, and on the defect's closed shells, with the supercell's 48 sites and one k-point. A closed shell's quasiparticle gives the level with the atoms held, and our own code corrects that for the cell's size, taking its charge as a point. VASP's energy of the relaxation that follows is added where an electron leaves, and subtracted where one arrives. A level that takes several electrons at once is the mean of its steps. These levels weren't converged in the cell's size or checked against measurements, and a d or f level can depend strongly on the functional from which G₀W₀ starts.", "host's_gap_eV": 2.7, "levels": {"(+1/0)": {"r²SCAN+rVV10's_level_as_percent_of_HSE06's_gap": 15, "G₀W₀'s_level_above_its_valence_band_eV": 0.58, "as_percent_of_its_gap": 21, "steps": [{"from_charge": 1, "to_charge": 0, "G₀W₀'s_level_with_the_atoms_held_eV": 1.64, "r²SCAN+rVV10's_relaxation_energy_eV": 1.04, "change_in_a_larger_supercell_eV": -0.03}]}, "(0/−1)": {"r²SCAN+rVV10's_level_as_percent_of_HSE06's_gap": 53, "G₀W₀'s_level_above_its_valence_band_eV": 1.51, "as_percent_of_its_gap": 56, "steps": [{"from_charge": -1, "to_charge": 0, "G₀W₀'s_level_with_the_atoms_held_eV": 1.23, "r²SCAN+rVV10's_relaxation_energy_eV": 0.24, "change_in_a_larger_supercell_eV": 0.04}]}}}}, "HSE06": {"method": {"name": "HSE06 supercell at one k-point, with the atoms relaxed from where r²SCAN+rVV10 left them after a search in PBEsol, and corrected for its size, with r²SCAN+rVV10's changes of energy in a larger supercell of 96 atoms", "program": "Our DFT code, after the semilocal runs in VASP 6.6.1, with our own scripts for the search, the relaxations and the size correction", "known_error": "As it's run here, 22 levels of single acceptors were 0.12 eV from measured ones on average, or 29% of their mean depth. It gave no value for 2 more, which may be the harder ones. The tests of the method as it's run here weren't blind: the calculation, and our rules for which values count, were refined after results on those cases had been seen, though nothing was fitted to them."}, "values": {"host_band_gap_eV": 2.45, "stable_charges": [1, 0, -1], "transition_levels": [{"charges": "+1/0", "above_valence_band_eV": 0.44, "below_conduction_band_eV": 2.01}, {"charges": "0/-1", "above_valence_band_eV": 1.35, "below_conduction_band_eV": 1.1}], "capture_of_a_carrier": {"charge_before": -1, "captures": "hole", "zero_phonon_line_eV": 1.35, "relaxation_energy_eV": 0.25, "mean_phonon_energy_meV": 30, "huang_rhys_factor": 8.3, "classical_barrier_to_nonradiative_capture_eV": 1.18, "emission_peak_if_radiative_eV": 1.1, "emission_width_at_300_K_eV": 0.28}}}, "DD-RSH-CAM": {"method": {"name": "DD-RSH-CAM supercell at one k-point, with the atoms relaxed from where r²SCAN+rVV10 left them after a search in PBEsol, and corrected for its size, with r²SCAN+rVV10's changes of energy in a larger supercell of 96 atoms", "program": "Our DFT code, after the semilocal runs in VASP 6.6.1, with our own scripts for the search, the relaxations and the size correction", "known_error": "As it's run here, 20 levels of single acceptors were 0.53 eV from measured ones on average, or 122% of their mean depth, and mostly too deep. We count that as a miss. It gave no value for 4 more, which may be the harder ones. The tests of the method as it's run here weren't blind: the calculation, and our rules for which values count, were refined after results on those cases had been seen, though nothing was fitted to them."}, "values": {"host_band_gap_eV": 2.85, "stable_charges": [1, 0, -1], "transition_levels": [{"charges": "+1/0", "above_valence_band_eV": 0.61, "below_conduction_band_eV": 2.24}, {"charges": "0/-1", "above_valence_band_eV": 1.57, "below_conduction_band_eV": 1.28}], "capture_of_a_carrier": {"charge_before": -1, "captures": "hole", "zero_phonon_line_eV": 1.57, "relaxation_energy_eV": 0.28, "mean_phonon_energy_meV": 30, "huang_rhys_factor": 9.1, "classical_barrier_to_nonradiative_capture_eV": 1.53, "emission_peak_if_radiative_eV": 1.3, "emission_width_at_300_K_eV": 0.3}}}}, "agreement": "The functionals r²SCAN+rVV10, HSE06 and DD-RSH-CAM agree that this defect can turn positive (a donor level) or negative (an acceptor level), and that it is stable at a charge of +1, 0 and −1. A level counts here however deep it is, and needn't dope the crystal. Of the levels that can be compared, (+1/0) differs most: r²SCAN+rVV10, HSE06 and DD-RSH-CAM put it 16%, 18% and 21% of the way up their gaps, and differ by 5% of the gap. These results aren't independent: the hybrids start from r²SCAN+rVV10's structures and spins, or from each other's, and try no other charge, and r²SCAN+rVV10 takes HSE06's band edges.", "formation_energy_from_the_elements_in_mid_gap": {"about": "The guest comes from its element at 0 K, and any atom that it replaces returns to its own, so no compound limits their chemical potentials. The Fermi level is in the middle of HSE06's gap, and each method has its own lowest charge there. The elements have r²SCAN's structures and magnetic orders in each method, but for weak moments and moves worth under 0.05 eV, and any change that r²SCAN found in a larger supercell is added in each. Unless it's noted otherwise, the r²SCAN and rev-vdW-DF2 values are VASP's, shifted by our DFT code's difference from it on single points in r²SCAN. The HSE06 value comes from the same code and supercells as its levels, with no dispersion forces. The rev-vdW-DF2 value comes from single points in VASP on r²SCAN's structures and spins, at each charge within 0.5 eV of the lowest in r²SCAN. HSE06's and rev-vdW-DF2's formation energies haven't been checked against measurements.", "r²SCAN+rVV10": {"program": "VASP, shifted towards our DFT code", "charge": 0, "energy_eV": 1.27}, "HSE06": {"program": "our DFT code", "charge": 0, "energy_eV": 1.34, "by_charge_with_fermi_level_at_valence_band_top_eV": {"+1": 0.91, "0": 1.34, "−1": 2.69}}, "rev-vdW-DF2": {"program": "VASP, shifted towards our DFT code", "charge": 0, "energy_eV": 1.17}, "agreement": {"on_the_sign": "they agree", "spread_eV": 0.17, "spread_as_percent_of_the_mean_size": 13}}, "explaining_quantities": {"about": "These are for the first supercell, and the charges that came out stable, except those whose energy is only an estimate. Each functional relaxes from the last one's structure, and stops once it's predicted to gain under 8 meV more (16 in r²SCAN, after its first step), so distances may be a few hundredths of an Å off its own minimum, or still the last one's. One k-point can split bonds that should be equal, by as much as 6% for a soft centre in a narrow gap, and so a splitting of that size doesn't show a real distortion. A guest's move off its site may be false too. Orbitals are Kohn–Sham ones at the supercell's one k-point, which misses the band edges, and count from that functional's own valence-band top with no correction for the cell's charge, so they aren't transition levels. The nearest atoms needn't all be bonded.", "host_band_edges_on_r²SCAN+rVV10's_structure_with_the_mean_potentials_aligned": {"r²SCAN+rVV10": {"valence_band_top_eV": 0.0, "conduction_band_bottom_eV": 1.8}, "HSE06": {"valence_band_top_eV": -0.28, "conduction_band_bottom_eV": 2.09}}, "host_static_permittivity_in_r²SCAN_principal_values": [9.4, 9.4, 10.5], "r²SCAN+rVV10": {"moments_and_shares": "within VASP's atomic spheres", "nearest_atoms_of_the_replaced_atom_Å": {"Ge": [2.37, 2.37]}, "by_charge": {"+1": {"nearest_atoms_Å": {"Ge": [2.51, 2.65], "Se": [2.62]}, "guest_off_its_site_Å": 0.77, "largest_move_of_a_host_atom_Å": 0.97, "the_cell's_moment_μB": 0, "highest_filled_orbital": {"eV": -0.12, "percent_on_the_guest": 3}, "lowest_empty_orbital": {"eV": 1.19, "percent_on_the_guest": 26}}, "0": {"nearest_atoms_Å": {"Ge": [2.44, 2.44]}, "guest_off_its_site_Å": 0.23, "largest_move_of_a_host_atom_Å": 0.14, "the_cell's_moment_μB": 1, "moment_on_the_guest_μB": 0.37, "highest_filled_orbital": {"eV": -0.06, "percent_on_the_guest": 4}, "lowest_empty_orbital": {"eV": 0.98, "percent_on_the_guest": 52}}, "-1": {"nearest_atoms_Å": {"Ge": [2.35, 2.35]}, "guest_off_its_site_Å": 0.17, "largest_move_of_a_host_atom_Å": 0.14, "the_cell's_moment_μB": 0, "highest_filled_orbital": {"eV": 0.7, "percent_on_the_guest": 50}, "lowest_empty_orbital": {"eV": 2.11, "percent_on_the_guest": 1}}}}, "HSE06": {"moments_and_shares": "Hirshfeld's and Voronoi's, in our DFT code", "nearest_atoms_of_the_replaced_atom_Å": {"Ge": [2.36, 2.36]}, "by_charge": {"+1": {"nearest_atoms_Å": {"Ge": [2.49, 2.63], "Se": [2.59]}, "guest_off_its_site_Å": 0.74, "largest_move_of_a_host_atom_Å": 1.01, "the_cell's_moment_μB": 0, "highest_filled_orbital": {"eV": -0.15, "percent_on_the_guest": 4}, "lowest_empty_orbital": {"eV": 1.75, "percent_on_the_guest": 28}}, "0": {"nearest_atoms_Å": {"Ge": [2.43, 2.43]}, "guest_off_its_site_Å": 0.24, "largest_move_of_a_host_atom_Å": 0.13, "the_cell's_moment_μB": 1, "moment_on_the_guest_μB": 0.7, "highest_filled_orbital": {"eV": -0.07, "percent_on_the_guest": 5}, "lowest_empty_orbital": {"eV": 1.53, "percent_on_the_guest": 56}}, "-1": {"nearest_atoms_Å": {"Ge": [2.34, 2.35]}, "guest_off_its_site_Å": 0.2, "largest_move_of_a_host_atom_Å": 0.14, "the_cell's_moment_μB": 0, "highest_filled_orbital": {"eV": 0.82, "percent_on_the_guest": 55}, "lowest_empty_orbital": {"eV": 2.77, "percent_on_the_guest": 2}}}}, "DD-RSH-CAM": {"moments_and_shares": "Hirshfeld's and Voronoi's, in our DFT code", "nearest_atoms_of_the_replaced_atom_Å": {"Ge": [2.36, 2.36]}, "by_charge": {"+1": {"nearest_atoms_Å": {"Ge": [2.49, 2.64], "Se": [2.57]}, "guest_off_its_site_Å": 0.72, "largest_move_of_a_host_atom_Å": 1.02, "the_cell's_moment_μB": 0, "highest_filled_orbital": {"eV": -0.15, "percent_on_the_guest": 5}, "lowest_empty_orbital": {"eV": 2.14, "percent_on_the_guest": 28}}, "0": {"nearest_atoms_Å": {"Ge": [2.43, 2.44]}, "guest_off_its_site_Å": 0.24, "largest_move_of_a_host_atom_Å": 0.13, "the_cell's_moment_μB": 1, "moment_on_the_guest_μB": 0.7, "highest_filled_orbital": {"eV": -0.07, "percent_on_the_guest": 6}, "lowest_empty_orbital": {"eV": 1.88, "percent_on_the_guest": 56}}, "-1": {"nearest_atoms_Å": {"Ge": [2.34, 2.35]}, "guest_off_its_site_Å": 0.2, "largest_move_of_a_host_atom_Å": 0.14, "the_cell's_moment_μB": 0, "highest_filled_orbital": {"eV": 0.89, "percent_on_the_guest": 55}, "lowest_empty_orbital": {"eV": 3.2, "percent_on_the_guest": 0}}}}}, "structure": {"host": {"relaxed_in": "r²SCAN+rVV10", "relaxed_by": "our DFT code", "cell": {"a": 5.793, "c": 9.642}, "sites": [["Ge", "4a", 0, 0, 0], ["Se", "8d", 0.2477, 0.25, 0.125]], "starting_structure": "a calculated one from the Materials Project"}, "defect_in_r²SCAN+rVV10": {"supercell_vectors_Å": [[-11.586, 0.0, 0.0], [0.0, -11.586, 0.0], [-5.793, -5.793, 9.642]], "the_16_nearest_atoms_from_the_guest_by_charge_Å": {"+1": [["Ge", -1.82, -1.01, -1.39], ["Se", 1.69, 0.58, -1.92], ["Ge", -1.55, 1.95, 0.92], ["Se", -0.55, -2.25, 2.34], ["Se", 2.43, -2.39, 0.03], ["Se", 2.52, 0.71, 2.45], ["Se", -0.63, -2.52, -2.78], ["Se", -3.16, 0.64, 2.18], ["Ge", 3.71, -0.73, -1.07], ["Ge", 0.8, -0.95, -3.74], ["Se", -3.36, -2.25, -0.09], ["Se", -3.27, 0.6, -2.42], ["Se", -0.41, 3.5, 2.29], ["Ge", 0.97, 2.11, 3.6], ["Ge", -1.94, -3.75, 1.1], ["Se", 2.5, 3.61, 0.02]], "0": [["Ge", -1.58, -1.32, -1.3], ["Ge", -1.55, 1.54, 1.1], ["Se", -0.2, -2.77, 2.32], ["Se", 2.73, 0.14, 2.41], ["Se", 2.67, 0.09, -2.49], ["Se", -3.05, 0.12, 2.31], ["Se", -0.24, -2.81, -2.6], ["Se", -0.19, 3.02, 2.38], ["Se", -0.19, 3.01, -2.49], ["Se", 2.72, -2.81, -0.08], ["Se", -3.07, 0.13, -2.48], ["Se", 2.72, 3.02, -0.04], ["Ge", 1.25, 1.59, 3.58], ["Se", -3.05, -2.79, -0.13], ["Ge", 1.26, -1.38, -3.73], ["Se", -3.03, 2.99, -0.07]], "-1": [["Ge", -1.51, -1.41, -1.11], ["Ge", -1.54, 1.34, 1.18], ["Se", -0.11, 2.84, -2.28], ["Se", 2.75, -0.02, 2.47], ["Se", 2.79, -0.07, -2.45], ["Se", -0.12, -2.91, 2.39], ["Se", -0.19, 2.84, 2.48], ["Se", -0.18, -2.91, -2.43], ["Se", -3.04, -0.06, -2.38], ["Se", -3.04, -0.03, 2.44], ["Se", 2.75, 2.86, 0.04], ["Se", 2.74, -2.92, 0.03], ["Ge", 1.28, -1.5, -3.6], ["Ge", 1.28, 1.43, 3.65], ["Se", -3.06, 2.9, 0.13], ["Se", -3.03, -2.96, -0.05]]}}}, "notes": {"on all the methods": ["Charges from +1 to −1 were calculated, in a supercell of 48 atoms whose images lie 11.6 Å apart. There, at one mean-value k-point, away from Γ, VASP relaxed 47 defect structures with PBEsol, and then, with r²SCAN+rVV10, the best at each charge that the defect held. A relaxation stops, often at its first step in the second functional, once it is predicted to gain under 4 meV more in the first or 8 meV in the second (16 after its first step), and that gain is counted. One that runs out of steps may have up to 50 meV left. The size correction (after Kumagai and Oba) uses a static permittivity of 9.4 to 10.5 by axis. Of the structures in PBEsol, 28 began from random distortions, at charges of +1, 0 and −1. Where PBEsol left other forms near the best there, the lowest few were relaxed in r²SCAN+rVV10 too. Last, three in PBEsol began from the best structure of a nearby charge. That stage found no clearly lower state that is counted. Since the first supercell's size can decide between close structures, four more of them, at charges of +1 and −1, were relaxed in r²SCAN+rVV10 in a larger one too. No clearly lower state came of that.", "Only the nearest neighbours are listed, so longer bonds may be left out.", "Every value leaves out spin–orbit coupling, which in r²SCAN+rVV10 narrows the host's gap by 0.06 eV (4%).", "The host was relaxed with its symmetry kept. On a coarser k-mesh that both codes took, VASP's gap with the supercell's PAW files differs from our DFT code's in HSE06 by +0.000 eV (+0.0%), and in DD-RSH-CAM by −0.019 eV (−0.7%).", "DD-RSH-CAM's share of exact exchange comes from the electronic permittivity in r²SCAN, and wasn't made self-consistent. Fitted to the screening in the random-phase approximation on r²SCAN's bands, its inverse range is 1.19 Å⁻¹.", "The search can still miss a lower structure. In 91 settled defects of a random sample, twelve further random starting structures at each charge that they held lowered the least energy at some Fermi level by over 0.1 eV in 11, in r²SCAN's first supercell. The median of those falls was 0.4 eV (17% of the gap), and the largest 1.9 eV. Counting unstable charges too, 27 of 424 states fell by over 0.1 eV. This record's values include no such further random structures.", "To scale any error here, 0.1 eV is 4.2% of this crystal's gap in HSE06. The tests and other runs of ours that the methods' notes cite mostly used earlier builds of the programs."], "on r²SCAN+rVV10": ["Aligned by the mean electrostatic potential, HSE06's valence-band top lies 0.28 eV below r²SCAN+rVV10's, and its conduction-band bottom 0.29 eV above r²SCAN+rVV10's, whose gap is 1.80 eV with the supercell's settings. Unless it is said below, a deep level stays put while those edges move, so its depth changes by that edge's shift.", "With r²SCAN+rVV10, VASP also relaxed the states that are stable or nearly so in a larger supercell, of 96 atoms whose images lie 15.1 Å apart, and corrected them likewise. That changed their energies by +0.02 eV at +1, −0.01 eV at 0 and +0.03 eV at −1. The results include those changes, while the structures and the relaxation that follows a capture are the first cell's. Any other charge takes the change of the nearest one that was repeated. Counting from the valence-band top, the first cell alone gave (+1/0) at 0.39 eV; (0/−1) at 1.23 eV.", "At a charge of −1, it has 2 Ge at 2.35 Å, where Se had 2 Ge at 2.37 Å. At a charge of 0, with one unpaired electron and 67% of the atoms' spin on one As, it has 2 Ge at 2.44 Å, where Se had 2 Ge at 2.37 Å. At a charge of +1, it has 2 Ge at 2.51 to 2.65 Å and 1 Se at 2.62 Å, where Se had 2 Ge at 2.37 Å, and lies 0.8 Å off the site, and one Se atom has moved 1.0 Å towards the defect's site.", "At a charge of −1 the defect can capture a hole from the valence-band top, which frees 1.27 eV. The atoms then move, by 2.9 amu^½ Å in mass-weighted distance, and give 0.24 eV to phonons, so the emission peaks at 1.03 eV. Of that relaxation, 0.07 eV is the correction for the cell's size, mostly for the ions' polarisation beyond it. The motion and its forces are only those within the cell. By the forces that set off that motion, the phonons' mean energy is 29 meV, and so the Huang–Rhys factor is 8.1. That makes the band 0.20 eV wide at half its height in the cold, and 0.27 eV at 300 K. The two states' parabolas cross 1.1 eV up, which is the classical barrier to capture without light. Any error in HSE06's gap passes into these energies. Stiff modes rule the phonons' mean energy, so the Huang–Rhys factor is a lower bound. In our tests of an earlier version of this method in GaN, emission peaks were 0.15 to 0.9 eV too low, or 4 to 26% of its gap.", "With the Fermi level less than 0.12 eV below the conduction-band bottom its energy is below zero, so it would form until it had pushed the Fermi level back.", "The chemical potentials rest on energies at 0 K in r²SCAN+rVV10, by our DFT code, of the elements, the host and any competing phases, each relaxed within its symmetry and searched for lower magnetic states in small cells. Those phases were picked from lists of known and predicted crystals by earlier calculations and learned potentials' estimates, so one may have been missed. Unmeasured cells that seem to be only the host with a little of the guest weren't counted.", "The formation energy depends only on the difference between the two chemical potentials, and other pairs may give the same."], "on HSE06": ["Our DFT code then relaxed the perfect cell and three of the defect's structures in HSE06, on the same lattice but without dispersion forces. The perfect cell's atoms moved by up to 0.02 Å, which gained 0.05 eV, and the defect's structures were given the same moves beforehand. The valence-band top and the gap of 2.44 eV are HSE06's by our DFT code for the crystal's own cell, whose atoms were relaxed likewise, but on a k-mesh and with its symmetry kept. That widened the gap by 0.07 eV.", "At each structure's end our DFT code searched for a lower electronic state, with the net spin free. The atoms were held in that search, so it can miss a state that is lower only once they have moved. For the states that count it found none more than 0.03 eV lower.", "With r²SCAN+rVV10, VASP also relaxed the states that are stable or nearly so in a larger supercell, of 96 atoms whose images lie 15.1 Å apart, and corrected them likewise. That changed their energies by +0.02 eV at +1, −0.01 eV at 0 and +0.03 eV at −1. HSE06 wasn't run in that cell, and its energies at those charges are given the same changes. Any other charge takes the change of the nearest one that was repeated.", "As the Fermi level rises through the gap, the defect's charge goes from +1 to 0, then −1. (+1/0) lies 0.44 eV above the valence-band top and 2.01 eV below the conduction-band bottom. (0/−1) lies 1.35 eV above the valence-band top and 1.10 eV below the conduction-band bottom.", "Counting from the valence-band top, the study from r²SCAN+rVV10's energies, in HSE06's gap of 2.38 eV on r²SCAN's structure, has (+1/0) at 0.37 eV; (0/−1) at 1.27 eV.", "At a charge of −1, it has 2 Ge at 2.35 Å, where Se had 2 Ge at 2.36 Å. At a charge of 0, with one unpaired electron and 69% of the atoms' spin on one As, it has 2 Ge at 2.43 Å, where Se had 2 Ge at 2.36 Å. At a charge of +1, it has 2 Ge at 2.49 to 2.63 Å and 1 Se at 2.59 Å, where Se had 2 Ge at 2.36 Å, and lies 0.7 Å off the site, and one Se atom has moved 1.0 Å towards the defect's site.", "The defect's own relaxation in HSE06 gained 0.03 eV at +1, 0.01 eV at 0 and 0.02 eV at −1.", "At a charge of −1 the defect can capture a hole from the valence-band top, which frees 1.35 eV. The atoms then move, by 2.7 amu^½ Å in mass-weighted distance, and give 0.25 eV to phonons, so the emission peaks at 1.10 eV. Of that relaxation, 0.07 eV is the correction for the cell's size, mostly for the ions' polarisation beyond it. The motion and its forces are only those within the cell. By the forces that set off that motion, the phonons' mean energy is 30 meV, and so the Huang–Rhys factor is 8.3. That makes the band 0.21 eV wide at half its height in the cold, and 0.28 eV at 300 K. The two states' parabolas cross 1.2 eV up, which is the classical barrier to capture without light. Any error in HSE06's gap passes into these energies. Stiff modes rule the phonons' mean energy, so the Huang–Rhys factor is a lower bound. This hybrid's light, as it's calculated here, wasn't checked against measurement.", "HSE06 often makes so wide a gap too narrow, by a few tenths of an eV or, in the widest, by over 2 eV, so levels may lie further from one edge or both than is given, and one just inside the true gap may be missed."], "on DD-RSH-CAM": ["Our DFT code then relaxed the perfect cell and three of the defect's structures in DD-RSH-CAM, on the same lattice but without dispersion forces. The perfect cell's atoms moved by up to 0.02 Å, which gained 0.07 eV, and the defect's structures were given the same moves beforehand. The valence-band top and the gap of 2.85 eV are DD-RSH-CAM's by our DFT code for the crystal's own cell, whose atoms were relaxed likewise, but on a k-mesh and with its symmetry kept. That widened the gap by 0.09 eV. DD-RSH-CAM's share of exact exchange falls from 100% at short range to 14% at long range, which is the inverse of the crystal's electronic permittivity, and is half way between at 0.4 Å.", "At each structure's end our DFT code searched for a lower electronic state, with the net spin free. The atoms were held in that search, so it can miss a state that is lower only once they have moved. For the states that count it found none more than 0.03 eV lower.", "With r²SCAN+rVV10, VASP also relaxed the states that are stable or nearly so in a larger supercell, of 96 atoms whose images lie 15.1 Å apart, and corrected them likewise. That changed their energies by +0.02 eV at +1, −0.01 eV at 0 and +0.03 eV at −1. DD-RSH-CAM wasn't run in that cell, and its energies at those charges are given the same changes. Any other charge takes the change of the nearest one that was repeated.", "As the Fermi level rises through the gap, the defect's charge goes from +1 to 0, then −1. (+1/0) lies 0.61 eV above the valence-band top and 2.24 eV below the conduction-band bottom. (0/−1) lies 1.57 eV above the valence-band top and 1.28 eV below the conduction-band bottom.", "Counting from the valence-band top, the study from r²SCAN+rVV10's energies, in HSE06's gap of 2.4 eV, has (+1/0) at 0.37 eV; (0/−1) at 1.27 eV. That puts (+1/0) 2.01 eV and (0/−1) 1.10 eV below HSE06's conduction-band bottom.", "At a charge of −1, it has 2 Ge at 2.35 Å, where Se had 2 Ge at 2.36 Å. At a charge of 0, with one unpaired electron and 70% of the atoms' spin on one As, it has 2 Ge at 2.43 Å, where Se had 2 Ge at 2.36 Å. At a charge of +1, it has 2 Ge at 2.49 to 2.64 Å and 1 Se at 2.57 Å, where Se had 2 Ge at 2.36 Å, and lies 0.7 Å off the site, and one Se atom has moved 1.0 Å towards the defect's site.", "The defect's own relaxation in DD-RSH-CAM gained 0.04 eV at +1, 0.01 eV at 0 and 0.01 eV at −1.", "At a charge of −1 the defect can capture a hole from the valence-band top, which frees 1.57 eV. The atoms then move, by 2.8 amu^½ Å in mass-weighted distance, and give 0.28 eV to phonons, so the emission peaks at 1.30 eV. Of that relaxation, 0.07 eV is the correction for the cell's size, mostly for the ions' polarisation beyond it. The motion and its forces are only those within the cell. By the forces that set off that motion, the phonons' mean energy is 30 meV, and so the Huang–Rhys factor is 9.1. That makes the band 0.22 eV wide at half its height in the cold, and 0.30 eV at 300 K. The two states' parabolas cross 1.5 eV up, which is the classical barrier to capture without light. Any error in DD-RSH-CAM's gap passes into these energies. Stiff modes rule the phonons' mean energy, so the Huang–Rhys factor is a lower bound. This hybrid's light, as it's calculated here, wasn't checked against measurement."]}, "run_times": ["HSE06 single point, with a search for lower states, in our DFT code, 2 runs (48 atoms): 146 to 218 s each on 8 vCPUs (AMD EPYC).", "HSE06 relaxation, with a search for lower states, in our DFT code, 5 runs (48 atoms): 101 to 833 s each on 8 vCPUs (AMD EPYC, Intel Xeon).", "HSE06 band edges of the host in our DFT code (6 atoms): 10 s on 16 vCPUs (AMD EPYC).", "HSE06 relaxation of the host's own cell in our DFT code (6 atoms): 11 s on 8 vCPUs (AMD EPYC).", "HSE06 band edges of the host in our DFT code (6 atoms): 81 s on 8 vCPUs (Intel Xeon).", "DD-RSH-CAM single point, with a search for lower states, in our DFT code, 2 runs (48 atoms): 196 to 304 s each on 8 vCPUs (AMD EPYC).", "DD-RSH-CAM relaxation, with a search for lower states, in our DFT code, 5 runs (48 atoms): 168 to 1,281 s each on 8 vCPUs (AMD EPYC, Intel Xeon).", "DD-RSH-CAM band edges of the host in our DFT code (6 atoms): 13 s on 16 vCPUs (AMD EPYC).", "DD-RSH-CAM relaxation of the host's own cell in our DFT code (6 atoms): 17 s on 8 vCPUs (AMD EPYC).", "DD-RSH-CAM band edges of the host in our DFT code (6 atoms): 32 s on 8 vCPUs (Intel Xeon).", "HSE06 single point of a reference in our DFT code, 2 runs (2 to 3 atoms): 17 to 28 s each on 8 vCPUs (AMD EPYC).", "r²SCAN+rVV10 single point, with a search for lower states, in our DFT code, 4 runs (48 atoms): 47 to 91 s each on 8 vCPUs (AMD EPYC).", "r²SCAN+rVV10 single point of a reference in our DFT code, 2 runs (2 to 3 atoms): 3 to 7 s each on 8 vCPUs (AMD EPYC, Intel Xeon).", "G₀W₀ of the host in our DFT code (6 atoms): 13 s on 16 vCPUs (AMD EPYC).", "G₀W₀ of a doped supercell in our DFT code, 2 runs (48 atoms): 58 to 78 s each on 16 vCPUs (AMD EPYC)."]}